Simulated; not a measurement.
{"formula": "La2IrZn2", "space_group": "C2/m", "property": "plasma frequency and Fermi velocity", "method": {"name": "r²SCAN", "program": "The DFT code and BoltzTraP2 26.3.1", "known_error": "In our tests on 28 metals, its plasma frequencies missed the measured ones by 13% in the median and were mostly too high, most of all in the magnets Fe and FeSn, at 1.7 and 2.6 times the measured."}, "notes": ["BoltzTraP2 interpolated the bands from 5751 irreducible k-points. The sums over the Fermi surface are at 300 K, without spin–orbit coupling. The plasma frequency is Drude's, unscreened. All electrons are taken to have one mean free path λ, which isn't calculated. Correlations that make electrons heavier are left out."], "structure": {"cell": {"a": 11.035, "b": 4.079, "c": 11.304, "beta": 110.78}, "sites": [["La", "4i", 0.0031, 0, 0.3428], ["La", "4i", 0.1941, 0, 0.1272], ["Ir", "4i", 0.3057, 0, 0.687], ["Zn", "4i", 0.3164, 0, 0.4498], ["Zn", "4i", 0.4787, 0, 0.1087]], "relaxed_in": "r²SCAN", "starting_structure": "a calculated one from the Alexandria database"}, "values": {"plasma_frequency_eV": 3.16, "rms_fermi_velocity_1e5_m_per_s": 3.76, "resistivity_times_mean_free_path_1e-16_ohm_m2": 19.8, "lowest_plasma_frequency_eV": 2.73, "highest_plasma_frequency_eV": 3.74, "resistivity_times_mean_free_path_along_best_axis_1e-16_ohm_m2": 14.2, "resistivity_times_mean_free_path_along_worst_axis_1e-16_ohm_m2": 25.7}, "ground_state": {"method": "r²SCAN", "program": "dft", "energy_above_hull_meV_per_atom": 24, "magnetic_order": "none"}, "notes_on_the_results": {"notes": ["The plasma frequency is 3.74 eV along b, 2.91 at 11° from a and 2.73 at 11° from the normal to the ab plane, with a root mean square of 3.16. On their own k-mesh, these sums have 0.64 states per eV and atom at the Fermi level.", "The resistivity times λ is 14.2 × 10⁻¹⁶ Ω m² along b, 23.6 at 10° from the normal to the bc plane and 25.7 at 10° from c, with a harmonic mean of 19.8.", "The remaining notes are on the crystal's structure and ground state.", "Another structure of this formula, one from Alexandria in space group C2/m too but with its atoms arranged differently, lies 12 meV per atom below the crystal."]}, "run_times": {"this_property": ["r²SCAN single point with band energies, 13 runs (10 atoms, 180 k-points): from 14 s (bands at 85 k-points) to 66 s (bands at 1,437 k-points) on 16 vCPUs (AMD EPYC), summing to 7.7 min.", "BoltzTraP2, band interpolation and Boltzmann transport, 4 runs (10 atoms, 8 bands): from 3 s (85 irreducible k-points) to 15 s (2,017 irreducible k-points) on 4 vCPUs (Intel Xeon), summing to 25 s.", "BoltzTraP2, band interpolation and Boltzmann transport (10 atoms, 8 bands, 5,751 irreducible k-points): 71 s on 32 vCPUs (Intel Xeon).", "Together these used 2.7 vCPU-hours."]}}